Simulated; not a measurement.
{"formula": "Tl4HgI6", "space_group": "P4/mnc", "property": "Bader charges", "method": {"name": "r²SCAN+rVV10, with Bader's analysis of the density", "program": "our DFT code", "known_error": "In our tests on over 100 crystals, our DFT code's and VASP's mean charges of an element differed by 0.01 e in the median, and by about 0.3 e at most, in perchlorates, where our DFT code's match a calculation with all the electrons."}, "notes": ["Sites are numbered by element in the order of the structure's list, and are given only where an element's atoms differ by 0.05 e or more.", "A Bader charge is not an oxidation state: in a salt it's usually smaller, and in an alloy it also counts how the atoms share the space.", "Our own script averages the atoms' charges, and gives any maximum of the density on a bond between two like atoms of a non-metal or metalloid to those atoms.", "The values leave out spin–orbit coupling.", "The remaining notes are on the crystal's structure and ground state.", "Without spin–orbit coupling, the gap in r²SCAN+rVV10 of a halide of Tl or Pb is typically about 10% too narrow."], "values": {"mean_charges_e": {"Tl": 0.61, "Hg": 0.46, "I": -0.48}, "charges_of_unlike_sites_e": {"I1": -0.3, "I2": -0.57}, "mean_basin_volumes_Å3": {"Tl": 30.8, "Hg": 23.9, "I": 42.8}}, "structure": {"cell": {"a": 9.321, "c": 9.296}, "sites": [["Tl", "8g", 0.1458, 0.6458, 0.25], ["Hg", "2a", 0, 0, 0], ["I", "4e", 0, 0, 0.2917], ["I", "8h", 0.1444, 0.327, 0]], "relaxed_in": "r²SCAN+rVV10", "starting_structure": "a measured one from the Crystallography Open Database"}, "ground_state": {"method": "r²SCAN+rVV10", "program": "our DFT code", "energy_above_hull_meV_per_atom": 0, "magnetic_order": "none"}, "notes_on_the_results": {"notes": ["The remaining notes are on the crystal's structure and ground state.", "The crystal's relaxation began in space group P4nc with 22 atoms in the primitive cell, and ended within 0.03 Å of the higher symmetry of space group P4/mnc."]}, "run_times": {"this_property": ["Our DFT code, r²SCAN+rVV10 single point with Bader charges (22 atoms, 54 k-points): 20 s on 16 vCPUs (AMD EPYC)."]}}